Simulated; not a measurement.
{"formula": "Y2Pt3P", "space_group": "Fmmm", "property": "orbital make-up of the electronic states", "method": {"name": "r²SCAN, with Löwdin's projections of the states", "program": "our DFT code", "known_error": "In our tests on 61 crystals, our DFT code and VASP agreed within 0.05 eV on a centre and 1 point on a share nine times in ten, but another choice of orbitals often changes a share by 10 to 60% of itself, and typically moves a centre by 0.1 eV, or by 0.3 for an early metal's d and 0.7 for a metal's p."}, "notes": ["Our DFT code projects the states on free atoms' orbitals, made orthogonal by Löwdin's method, and our own script averages over energy, so counts and shares are approximate.", "A shell's centre is the mean energy of the middle 80% of its filled states, over all its element's atoms, and its marks are the means around their 10% and 90% points. Its count includes its share of the bonds, so a formally empty shell has one too.", "Energies are from the Fermi level, and states are counted down to −12 eV, or −17 for Y 4d and P 3p. A shell may have gaps between its marks, so its centre is a mean and needn't be a level. Weight in a distant band can pull a mark far out, and the centre too.", "Densities of states are of both spins, and are converged to about 5%, except beside narrow peaks and in dips. Those at the Fermi level are averaged over about 0.1 eV, so beside a steep edge they take in its tail.", "The rest of the states lies in shells that aren't named, such as most elements' outer s, or in no orbital, as between the atoms. Most metals' empty p shells aren't projected on, so their neighbours' counts and shares take in part of that weight.", "The d shell of Y is wide enough to take in part of the neighbours' states, so its weight in the filled states and at the Fermi level can be too high.", "These states are calculated without spin–orbit coupling, which would split Pt 5d."], "values": {"filled_shells": {"Y 4d": {"electrons_per_atom": 1.9, "centre_eV": -3.23, "lower_mark_eV": -6.8, "upper_mark_eV": -0.6}, "Pt 5d": {"electrons_per_atom": 8.9, "centre_eV": -3.71, "lower_mark_eV": -5.6, "upper_mark_eV": -1.7}, "P 3p": {"electrons_per_atom": 3.7, "centre_eV": -4.39, "lower_mark_eV": -6.8, "upper_mark_eV": -0.7}}, "states_at_the_fermi_level_per_eV_per_atom": 0.29, "mean_states_per_eV_per_atom_in_ranges_from_the_fermi_level": {"−1.5 to 0 eV": 0.47, "−0.3 to 0 eV": 0.32, "0 to 0.3 eV": 0.51, "0 to 1.5 eV": 0.57}, "shares_at_the_fermi_level_percent": {"Y 4d": 39, "Pt 5d": 27, "P 3p": 12, "the rest": 22}, "states_at_the_fermi_level_per_eV_per_atom_of_its_element": {"Y 4d": 0.34, "Pt 5d": 0.15, "P 3p": 0.2}}, "structure": {"cell": {"a": 7.549, "b": 8.525, "c": 14.795}, "sites": [["Y", "8f", 0.25, 0.25, 0.25], ["Y", "8g", 0.2368, 0, 0], ["Pt", "8i", 0, 0, 0.1767], ["Pt", "16m", 0, 0.235, 0.412], ["P", "8i", 0, 0, 0.3343]], "relaxed_in": "r²SCAN", "starting_structure": "a calculated one from the Alexandria database"}, "ground_state": {"method": "r²SCAN", "program": "our DFT code", "energy_above_hull_meV_per_atom": 69, "magnetic_order": "none"}, "notes_on_the_results": {"notes": ["Within 1.5 eV of the Fermi level the density of states, per eV and atom and averaged over about 0.1 eV, is highest (0.88) at −0.75 eV. It stays above half of that from −1.03 to −0.48 eV. Within 1.5 eV of the Fermi level it is lowest (0.27) at −0.05 eV."]}, "run_times": {"this_property": ["Our DFT code, r²SCAN single point with density of states (12 atoms, 7×7×7 k-mesh, 13×13×13 k-mesh for the density of states): 28 s on 16 vCPUs (AMD EPYC)."]}}